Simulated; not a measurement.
{"formula": "MnFe2Ni9", "space_group": "P4/mmm", "property": "orbital make-up of the electronic states", "method": {"name": "r²SCAN, with Löwdin's projections of the states", "program": "our DFT code", "known_error": "In our tests on 61 crystals, our DFT code and VASP agreed within 0.05 eV on a centre and 1 point on a share nine times in ten, but another choice of orbitals often changes a share by 10 to 60% of itself, and typically moves a centre by 0.1 eV, or by 0.3 for an early metal's d and 0.7 for a metal's p."}, "notes": ["Our DFT code projects the states on free atoms' orbitals, made orthogonal by Löwdin's method, and our own script averages over energy, so counts and shares are approximate.", "A shell's centre is the mean energy of the middle 80% of its filled states, over all its element's atoms, and its marks are the means around their 10% and 90% points. Its count includes its share of the bonds, so a formally empty shell has one too.", "Energies are from the Fermi level, and states are counted down to −12 eV. A shell may have gaps between its marks, so its centre is a mean and needn't be a level. Weight in a distant band can pull a mark far out, and the centre too.", "Densities of states are of both spins, and are converged to about 5%, except beside narrow peaks and in dips. Those at the Fermi level are averaged over about 0.1 eV, so beside a steep edge they take in its tail.", "The rest of the states lies in shells that aren't named, such as most elements' outer s, or in no orbital, as between the atoms. Most metals' empty p shells aren't projected on, so their neighbours' counts and shares take in part of that weight.", "The remaining notes are on the crystal's structure and ground state.", "r²SCAN can give a metal moments that are too large, or that the real one lacks, and can choose the wrong order."], "structure": {"cell": {"a": 3.526, "c": 10.581}, "sites": [["Mn", "1a", 0, 0, 0], ["Fe", "2g", 0, 0, 0.3334], ["Ni", "1c", 0.5, 0.5, 0], ["Ni", "2e", 0, 0.5, 0.5], ["Ni", "2h", 0.5, 0.5, 0.3353], ["Ni", "4i", 0, 0.5, 0.1707]], "relaxed_in": "r²SCAN", "starting_structure": "a calculated one from the Alexandria database"}, "values": {"filled_shells": {"Mn 3d": {"electrons_per_atom": 5.7, "centre_eV": -2.69, "lower_mark_eV": -4.7, "upper_mark_eV": -1.0}, "Fe 3d": {"electrons_per_atom": 6.6, "centre_eV": -3.76, "lower_mark_eV": -5.5, "upper_mark_eV": -1.4}, "Ni 3d": {"electrons_per_atom": 8.8, "centre_eV": -2.41, "lower_mark_eV": -4.4, "upper_mark_eV": -1.0}}, "states_at_the_fermi_level_per_eV_per_atom": 0.46, "mean_states_per_eV_per_atom_in_ranges_from_the_fermi_level": {"−1.5 to 0 eV": 1.37, "−0.3 to 0 eV": 0.42, "0 to 0.3 eV": 0.63, "0 to 1.5 eV": 0.82}, "shares_at_the_fermi_level_percent": {"Ni 3d": 74, "Fe 3d": 6, "Mn 3d": 2, "the rest": 18}, "states_at_the_fermi_level_per_eV_per_atom_of_its_element": {"Mn 3d": 0.13, "Fe 3d": 0.16, "Ni 3d": 0.46}}, "ground_state": {"method": "r²SCAN", "program": "our DFT code", "energy_above_hull_meV_per_atom": 0, "magnetic_order": "ferromagnetic"}, "notes_on_the_results": {"notes": ["Within 1.5 eV of the Fermi level the density of states, per eV and atom and averaged over about 0.1 eV, is highest (2.97) at the lower end of that range. Within 1.5 eV of the Fermi level it is lowest (0.40) at −0.25 eV."]}, "run_times": {"this_property": ["Our DFT code, r²SCAN single point with density of states (12 atoms, 400 k-points, 2,527-point k-mesh for the density of states, spin-polarised): 98 s on 16 vCPUs (AMD EPYC)."]}}